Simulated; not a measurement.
{"series": "Ru adatoms at an A step (with a square microfacet) of Ru(0001), with a solute in its edge", "what_changes": "the solute", "about": "These values are gathered from the members' own records, and the series may have further members that aren't given here. A pair of members is compared in the methods that have both. The methods disagree on it if two put it in opposite orders, each by more than any stated margin, and it's otherwise too close to tell if one is within that margin. Signs are counted likewise. A percentage is null where the mean size is within the margin. Agreement between methods doesn't show that they're right.", "quantities": [{"quantity": "barrier for hopping along the step's foot, in eV", "methods_and_checks": ["Plane-wave PAW in the DFT code. Sites and paths were searched on a learned potential that was corrected to each member's first method, and were converged in every semilocal one, while any hybrid's values are single points. The steps lie only four to six rows apart, and wider terraces weren't tried. That, the slab's thinness and its k-mesh can each move a small value by a large part of itself. A barrier for hopping is the highest saddle on the lowest route that was found from the adatom's lowest site to a copy of it, less that site's energy. Against 5 measured barriers along steps, r²SCAN+rVV10's median error is 35% (0.27 eV), and against 10 measured Ehrlich–Schwoebel barriers it is 0.15 eV (120% of their mean size), with 0.68 eV the worst. PBEsol's are 39% and 136%, and RPBE's 30% and 98%. Always guessing the median measured value would err by 18% and 0.05 eV (44%), so both miss our marks. It was noticed afterwards that one measured descent probably counts from a trap at the step's brink. Counted so, r²SCAN+rVV10's median error falls to 0.10 eV (85%), which still misses. Real steps have kinks, at which descent can be easier."], "members": [{"member": "none", "note": "Its own record lists a doubt.", "PBEsol": 1.25, "r²SCAN+rVV10": 1.007, "RPBE": 1.068}, {"member": "Mg", "note": "Its own record lists a doubt, and the adatom is only metastable on the surface.", "PBEsol": 1.79, "r²SCAN+rVV10": 1.491, "RPBE": 1.511}, {"member": "Al", "note": "Its own record lists a doubt.", "PBEsol": 1.563, "r²SCAN+rVV10": 1.267, "RPBE": 1.299}, {"member": "Si", "note": "Its own record lists a doubt.", "PBEsol": 1.294, "r²SCAN+rVV10": 1.165, "RPBE": 1.104}, {"member": "Ti", "note": "Its own record lists a doubt, and the adatom is only metastable on the surface.", "PBEsol": 1.28, "r²SCAN+rVV10": 1.217, "RPBE": 1.092}, {"member": "Mn", "note": "Its own record lists a doubt.", "PBEsol": 1.413, "r²SCAN+rVV10": 1.26, "RPBE": 1.304}, {"member": "Co", "note": "Its own record lists a doubt.", "PBEsol": 1.461, "r²SCAN+rVV10": 1.161, "RPBE": 1.253}, {"member": "Ni", "note": "Its own record lists a doubt.", "PBEsol": 1.592, "r²SCAN+rVV10": 1.236, "RPBE": 1.345}, {"member": "Cu", "note": "Its own record lists a doubt.", "PBEsol": 1.701, "r²SCAN+rVV10": 1.337, "RPBE": 1.447}, {"member": "Zn", "note": "Its own record lists a doubt, and the adatom is only metastable on the surface.", "PBEsol": 1.744, "r²SCAN+rVV10": 1.372, "RPBE": 1.476}, {"member": "Ge", "note": "Its own record lists a doubt.", "PBEsol": 1.571, "r²SCAN+rVV10": 1.312, "RPBE": 1.374}, {"member": "Ag", "note": "Its own record lists a doubt, and the adatom is only metastable on the surface.", "PBEsol": 1.699, "r²SCAN+rVV10": 1.389, "RPBE": 1.488}, {"member": "In", "note": "Its own record lists a doubt, and the adatom is only metastable on the surface.", "PBEsol": 1.662, "r²SCAN+rVV10": 1.312, "RPBE": 1.4}, {"member": "Sn", "note": "Its own record lists a doubt, and the adatom is only metastable on the surface.", "PBEsol": 1.607, "r²SCAN+rVV10": 1.278, "RPBE": 1.35}, {"member": "Sb", "note": "Its own record lists a doubt, and the adatom is only metastable on the surface.", "PBEsol": 1.664, "r²SCAN+rVV10": 1.36, "RPBE": 1.414}, {"member": "Ta", "note": "Its own record lists a doubt.", "PBEsol": 1.236, "r²SCAN+rVV10": 1.03, "RPBE": 1.065}, {"member": "W", "note": "Its own record lists a doubt.", "PBEsol": 1.365, "r²SCAN+rVV10": 1.14, "RPBE": 1.242}, {"member": "Bi", "note": "Its own record lists a doubt, and the adatom is only metastable on the surface.", "PBEsol": 1.742, "r²SCAN+rVV10": 1.459, "RPBE": 1.498}], "agreement": {"margin": 0.02, "all methods": {"on_each_member's_sign": {"agree": 18, "disagree": 0}, "on_each_pair's_order": {"agree": 126, "disagree": 9, "too_close_to_tell": 18}}, "r²SCAN+rVV10 against PBEsol": {"on_each_member's_sign": {"agree": 18, "disagree": 0}, "on_each_pair's_order": {"agree": 129, "disagree": 9, "too_close_to_tell": 15}, "mean_difference": -0.269, "mean_absolute_difference_as_percent_of_the_mean_size": 17.5, "mean_absolute_difference_in_changes_between_members_as_percent_of_their_mean_size": 44.2}, "RPBE against PBEsol": {"on_each_member's_sign": {"agree": 18, "disagree": 0}, "on_each_pair's_order": {"agree": 138, "disagree": 3, "too_close_to_tell": 12}, "mean_difference": -0.217, "mean_absolute_difference_as_percent_of_the_mean_size": 14.1, "mean_absolute_difference_in_changes_between_members_as_percent_of_their_mean_size": 26.0}}}, {"quantity": "Ehrlich–Schwoebel barrier, by a hop, in eV", "methods_and_checks": ["Plane-wave PAW in the DFT code. Sites and paths were searched on a learned potential that was corrected to each member's first method, and were converged in every semilocal one, while any hybrid's values are single points. The steps lie only four to six rows apart, and wider terraces weren't tried. That, the slab's thinness and its k-mesh can each move a small value by a large part of itself. An Ehrlich–Schwoebel barrier is the descent's saddle less that of the terrace's hop. Against 5 measured barriers along steps, r²SCAN+rVV10's median error is 35% (0.27 eV), and against 10 measured Ehrlich–Schwoebel barriers it is 0.15 eV (120% of their mean size), with 0.68 eV the worst. PBEsol's are 39% and 136%, and RPBE's 30% and 98%. Always guessing the median measured value would err by 18% and 0.05 eV (44%), so both miss our marks. It was noticed afterwards that one measured descent probably counts from a trap at the step's brink. Counted so, r²SCAN+rVV10's median error falls to 0.10 eV (85%), which still misses. Real steps have kinks, at which descent can be easier."], "members": [{"member": "none", "note": "Its own record lists a doubt.", "PBEsol": 0.518, "r²SCAN+rVV10": 0.573, "RPBE": 0.405}, {"member": "Mg", "note": "Its own record lists a doubt, and the adatom is only metastable on the surface.", "PBEsol": 0.504, "r²SCAN+rVV10": 0.472, "RPBE": 0.298}, {"member": "Al", "note": "Its own record lists a doubt.", "PBEsol": 0.489, "r²SCAN+rVV10": 0.642, "RPBE": 0.365}, {"member": "Si", "note": "Its own record lists a doubt.", "PBEsol": 0.154, "r²SCAN+rVV10": 0.351, "RPBE": 0.023}, {"member": "Ti", "note": "Its own record lists a doubt, and the adatom is only metastable on the surface.", "PBEsol": 0.516, "r²SCAN+rVV10": 0.51, "RPBE": 0.329}, {"member": "Mn", "note": "Its own record lists a doubt.", "PBEsol": 0.395, "r²SCAN+rVV10": 0.572, "RPBE": 0.39}, {"member": "Co", "note": "Its own record lists a doubt.", "PBEsol": 0.496, "r²SCAN+rVV10": 0.547, "RPBE": 0.402}, {"member": "Ni", "note": "Its own record lists a doubt.", "PBEsol": 0.485, "r²SCAN+rVV10": 0.569, "RPBE": 0.398}, {"member": "Cu", "note": "Its own record lists a doubt.", "PBEsol": 0.52, "r²SCAN+rVV10": 0.577, "RPBE": 0.418}, {"member": "Zn", "note": "Its own record lists a doubt, and the adatom is only metastable on the surface.", "PBEsol": 0.542, "r²SCAN+rVV10": 0.564, "RPBE": 0.436}, {"member": "Ge", "note": "Its own record lists a doubt.", "PBEsol": 0.418, "r²SCAN+rVV10": 0.577, "RPBE": 0.315}, {"member": "Ag", "note": "Its own record lists a doubt, and the adatom is only metastable on the surface.", "PBEsol": 0.528, "r²SCAN+rVV10": 0.532, "RPBE": 0.33}, {"member": "In", "note": "Its own record lists a doubt, and the adatom is only metastable on the surface.", "PBEsol": 0.546, "r²SCAN+rVV10": 0.478, "RPBE": 0.326}, {"member": "Sn", "note": "Its own record lists a doubt, and the adatom is only metastable on the surface.", "PBEsol": 0.572, "r²SCAN+rVV10": 0.505, "RPBE": 0.38}, {"member": "Sb", "note": "Its own record lists a doubt, and the adatom is only metastable on the surface.", "PBEsol": 0.611, "r²SCAN+rVV10": 0.522, "RPBE": 0.376}, {"member": "Ta", "note": "Its own record lists a doubt.", "PBEsol": 0.356, "r²SCAN+rVV10": 0.436, "RPBE": 0.148}, {"member": "W", "note": "Its own record lists a doubt.", "PBEsol": 0.138, "r²SCAN+rVV10": 0.225, "RPBE": -0.029}, {"member": "Bi", "note": "Its own record lists a doubt, and the adatom is only metastable on the surface.", "PBEsol": 0.652, "r²SCAN+rVV10": 0.53, "RPBE": 0.421}], "agreement": {"margin": 0.02, "all methods": {"on_each_member's_sign": {"agree": 17, "disagree": 1}, "on_each_pair's_order": {"agree": 58, "disagree": 52, "too_close_to_tell": 43}}, "r²SCAN+rVV10 against PBEsol": {"on_each_member's_sign": {"agree": 18, "disagree": 0}, "on_each_pair's_order": {"agree": 61, "disagree": 47, "too_close_to_tell": 45}, "mean_difference": 0.0412, "mean_absolute_difference_as_percent_of_the_mean_size": 17.9, "mean_absolute_difference_in_changes_between_members_as_percent_of_their_mean_size": 78.2}, "RPBE against PBEsol": {"on_each_member's_sign": {"agree": 17, "disagree": 1}, "on_each_pair's_order": {"agree": 85, "disagree": 25, "too_close_to_tell": 43}, "mean_difference": -0.15, "mean_absolute_difference_as_percent_of_the_mean_size": 32.1, "mean_absolute_difference_in_changes_between_members_as_percent_of_their_mean_size": 51.0}}}, {"quantity": "Ehrlich–Schwoebel barrier, by exchange, in eV", "methods_and_checks": ["Plane-wave PAW in the DFT code. Sites and paths were searched on a learned potential that was corrected to each member's first method, and were converged in every semilocal one, while any hybrid's values are single points. The steps lie only four to six rows apart, and wider terraces weren't tried. That, the slab's thinness and its k-mesh can each move a small value by a large part of itself. An Ehrlich–Schwoebel barrier is the descent's saddle less that of the terrace's hop. Against 5 measured barriers along steps, r²SCAN+rVV10's median error is 35% (0.27 eV), and against 10 measured Ehrlich–Schwoebel barriers it is 0.15 eV (120% of their mean size), with 0.68 eV the worst. PBEsol's are 39% and 136%, and RPBE's 30% and 98%. Always guessing the median measured value would err by 18% and 0.05 eV (44%), so both miss our marks. It was noticed afterwards that one measured descent probably counts from a trap at the step's brink. Counted so, r²SCAN+rVV10's median error falls to 0.10 eV (85%), which still misses. Real steps have kinks, at which descent can be easier."], "members": [{"member": "none", "note": "Its own record lists a doubt.", "PBEsol": 0.031, "r²SCAN+rVV10": 0.113, "RPBE": 0.047}, {"member": "Mg", "note": "Its own record lists a doubt, and the adatom is only metastable on the surface.", "PBEsol": -0.016, "r²SCAN+rVV10": 0.063, "RPBE": -0.021}, {"member": "Al", "note": "Its own record lists a doubt.", "PBEsol": -0.054, "r²SCAN+rVV10": 0.088, "RPBE": -0.049}, {"member": "Si", "note": "Its own record lists a doubt.", "PBEsol": -0.3, "r²SCAN+rVV10": -0.088, "RPBE": -0.278}, {"member": "Ti", "note": "Its own record lists a doubt, and the adatom is only metastable on the surface.", "PBEsol": -0.408, "r²SCAN+rVV10": -0.185, "RPBE": -0.28}, {"member": "Mn", "note": "Its own record lists a doubt.", "PBEsol": -0.171, "r²SCAN+rVV10": 0.115, "RPBE": -0.015}, {"member": "Co", "note": "Its own record lists a doubt.", "PBEsol": 0.167, "RPBE": 0.113}, {"member": "Ni", "note": "Its own record lists a doubt.", "PBEsol": 0.122, "r²SCAN+rVV10": 0.159, "RPBE": 0.113}, {"member": "Cu", "note": "Its own record lists a doubt.", "PBEsol": 0.041, "r²SCAN+rVV10": 0.136, "RPBE": 0.007}, {"member": "Zn", "note": "Its own record lists a doubt, and the adatom is only metastable on the surface.", "PBEsol": 0.007, "r²SCAN+rVV10": 0.143, "RPBE": -0.006}, {"member": "Ge", "note": "Its own record lists a doubt.", "PBEsol": 0.069, "r²SCAN+rVV10": 0.231, "RPBE": 0.081}, {"member": "Ag", "note": "Its own record lists a doubt, and the adatom is only metastable on the surface.", "PBEsol": -0.04, "r²SCAN+rVV10": 0.098, "RPBE": 0.004}, {"member": "In", "note": "Its own record lists a doubt, and the adatom is only metastable on the surface.", "PBEsol": -0.045, "r²SCAN+rVV10": 0.099, "RPBE": -0.029}, {"member": "Sn", "note": "Its own record lists a doubt, and the adatom is only metastable on the surface.", "PBEsol": -0.058, "r²SCAN+rVV10": 0.11, "RPBE": -0.006}, {"member": "Sb", "note": "Its own record lists a doubt, and the adatom is only metastable on the surface.", "PBEsol": -0.006, "r²SCAN+rVV10": 0.177, "RPBE": 0.023}, {"member": "Ta", "note": "Its own record lists a doubt.", "PBEsol": -0.283, "r²SCAN+rVV10": -0.161, "RPBE": -0.242}, {"member": "W", "note": "Its own record lists a doubt.", "PBEsol": -0.234, "r²SCAN+rVV10": -0.143, "RPBE": -0.206}, {"member": "Bi", "note": "Its own record lists a doubt, and the adatom is only metastable on the surface.", "PBEsol": 0.032, "r²SCAN+rVV10": 0.172, "RPBE": 0.068}], "agreement": {"margin": 0.02, "all methods": {"on_each_member's_sign": {"agree": 9, "disagree": 6, "too_close_to_tell": 3}, "on_each_pair's_order": {"agree": 107, "disagree": 13, "too_close_to_tell": 33}}, "RPBE against PBEsol": {"on_each_member's_sign": {"agree": 11, "disagree": 0, "too_close_to_tell": 7}, "on_each_pair's_order": {"agree": 121, "disagree": 2, "too_close_to_tell": 30}, "mean_difference": 0.0261, "mean_absolute_difference_as_percent_of_the_mean_size": 33.6, "mean_absolute_difference_in_changes_between_members_as_percent_of_their_mean_size": 30.8}, "r²SCAN+rVV10 against PBEsol": {"on_each_member's_sign": {"agree": 9, "disagree": 5, "too_close_to_tell": 3}, "on_each_pair's_order": {"agree": 100, "disagree": 11, "too_close_to_tell": 25}, "mean_difference": 0.144, "mean_absolute_difference_as_percent_of_the_mean_size": 127.3, "mean_absolute_difference_in_changes_between_members_as_percent_of_their_mean_size": 41.6}}}, {"quantity": "energy at the step's foot, from the terrace, in eV", "methods_and_checks": ["Plane-wave PAW in the DFT code. Sites and paths were searched on a learned potential that was corrected to each member's first method, and were converged in every semilocal one, while any hybrid's values are single points. The steps lie only four to six rows apart, and wider terraces weren't tried. That, the slab's thinness and its k-mesh can each move a small value by a large part of itself. It is negative where the step's foot binds the adatom more strongly than the terrace does. It wasn't checked against measurements."], "members": [{"member": "none", "note": "Its own record lists a doubt.", "PBEsol": -1.194, "r²SCAN+rVV10": -1.152, "RPBE": -0.955}, {"member": "Mg", "note": "Its own record lists a doubt, and the adatom is only metastable on the surface.", "PBEsol": -1.171, "r²SCAN+rVV10": -1.137, "RPBE": -0.937}, {"member": "Al", "note": "Its own record lists a doubt.", "PBEsol": -1.237, "r²SCAN+rVV10": -1.202, "RPBE": -0.994}, {"member": "Si", "note": "Its own record lists a doubt.", "PBEsol": -1.225, "r²SCAN+rVV10": -1.153, "RPBE": -0.983}, {"member": "Ti", "note": "Its own record lists a doubt, and the adatom is only metastable on the surface.", "PBEsol": -1.258, "r²SCAN+rVV10": -1.228, "RPBE": -1.012}, {"member": "Mn", "note": "Its own record lists a doubt.", "PBEsol": -1.185, "r²SCAN+rVV10": -1.121, "RPBE": -0.952}, {"member": "Co", "note": "Its own record lists a doubt.", "PBEsol": -1.134, "r²SCAN+rVV10": -1.079, "RPBE": -0.9}, {"member": "Ni", "note": "Its own record lists a doubt.", "PBEsol": -1.084, "r²SCAN+rVV10": -1.052, "RPBE": -0.856}, {"member": "Cu", "note": "Its own record lists a doubt.", "PBEsol": -1.109, "r²SCAN+rVV10": -1.076, "RPBE": -0.884}, {"member": "Zn", "note": "Its own record lists a doubt, and the adatom is only metastable on the surface.", "PBEsol": -1.185, "r²SCAN+rVV10": -1.147, "RPBE": -0.954}, {"member": "Ge", "note": "Its own record lists a doubt.", "PBEsol": -1.254, "r²SCAN+rVV10": -1.194, "RPBE": -1.009}, {"member": "Ag", "note": "Its own record lists a doubt, and the adatom is only metastable on the surface.", "PBEsol": -1.103, "r²SCAN+rVV10": -1.07, "RPBE": -0.883}, {"member": "In", "note": "Its own record lists a doubt, and the adatom is only metastable on the surface.", "PBEsol": -1.215, "r²SCAN+rVV10": -1.179, "RPBE": -0.97}, {"member": "Sn", "note": "Its own record lists a doubt, and the adatom is only metastable on the surface.", "PBEsol": -1.253, "r²SCAN+rVV10": -1.229, "RPBE": -1.005}, {"member": "Sb", "note": "Its own record lists a doubt, and the adatom is only metastable on the surface.", "PBEsol": -1.301, "r²SCAN+rVV10": -1.282, "RPBE": -1.054}, {"member": "Ta", "note": "Its own record lists a doubt.", "PBEsol": -1.299, "r²SCAN+rVV10": -1.267, "RPBE": -1.053}, {"member": "W", "note": "Its own record lists a doubt.", "PBEsol": -1.343, "r²SCAN+rVV10": -1.301, "RPBE": -1.148}, {"member": "Bi", "note": "Its own record lists a doubt, and the adatom is only metastable on the surface.", "PBEsol": -1.266, "r²SCAN+rVV10": -1.255, "RPBE": -1.02}], "agreement": {"margin": 0.02, "all methods": {"on_each_member's_sign": {"agree": 18, "disagree": 0}, "on_each_pair's_order": {"agree": 122, "disagree": 0, "too_close_to_tell": 31}}, "r²SCAN+rVV10 against PBEsol": {"on_each_member's_sign": {"agree": 18, "disagree": 0}, "on_each_pair's_order": {"agree": 126, "disagree": 0, "too_close_to_tell": 27}, "mean_difference": 0.0384, "mean_absolute_difference_as_percent_of_the_mean_size": 3.2, "mean_absolute_difference_in_changes_between_members_as_percent_of_their_mean_size": 20.3}, "RPBE against PBEsol": {"on_each_member's_sign": {"agree": 18, "disagree": 0}, "on_each_pair's_order": {"agree": 128, "disagree": 0, "too_close_to_tell": 25}, "mean_difference": 0.236, "mean_absolute_difference_as_percent_of_the_mean_size": 19.5, "mean_absolute_difference_in_changes_between_members_as_percent_of_their_mean_size": 16.0}}}, {"quantity": "adsorption energy at the step's foot, in eV", "methods_and_checks": ["Plane-wave PAW in the DFT code. Sites and paths were searched on a learned potential that was corrected to each member's first method, and were converged in every semilocal one, while any hybrid's values are single points. The steps lie only four to six rows apart, and wider terraces weren't tried. That, the slab's thinness and its k-mesh can each move a small value by a large part of itself. An adsorption energy is from the clean slab and the free atom, and is negative where the atom binds. Against 26 measured adsorption energies of metal atoms, nearly all on metals, r²SCAN+rVV10's median error is 26% (0.53 eV; always guessing the measured median gives 15%), and it binds too strongly in 21. That misses our mark of 10%."], "members": [{"member": "none", "note": "Its own record lists a doubt.", "PBEsol": -7.396, "r²SCAN+rVV10": -6.344, "RPBE": -5.701}, {"member": "Mg", "note": "Its own record lists a doubt, and the adatom is only metastable on the surface.", "PBEsol": -7.446, "r²SCAN+rVV10": -6.386, "RPBE": -5.753}, {"member": "Al", "note": "Its own record lists a doubt.", "PBEsol": -7.4, "r²SCAN+rVV10": -6.33, "RPBE": -5.702}, {"member": "Si", "note": "Its own record lists a doubt.", "PBEsol": -7.343, "r²SCAN+rVV10": -6.272, "RPBE": -5.645}, {"member": "Ti", "note": "Its own record lists a doubt, and the adatom is only metastable on the surface.", "PBEsol": -7.457, "r²SCAN+rVV10": -6.416, "RPBE": -5.761}, {"member": "Mn", "note": "Its own record lists a doubt.", "PBEsol": -7.417, "r²SCAN+rVV10": -6.37, "RPBE": -5.735}, {"member": "Co", "note": "Its own record lists a doubt.", "PBEsol": -7.364, "r²SCAN+rVV10": -6.331, "RPBE": -5.682}, {"member": "Ni", "note": "Its own record lists a doubt.", "PBEsol": -7.362, "r²SCAN+rVV10": -6.308, "RPBE": -5.675}, {"member": "Cu", "note": "Its own record lists a doubt.", "PBEsol": -7.39, "r²SCAN+rVV10": -6.333, "RPBE": -5.704}, {"member": "Zn", "note": "Its own record lists a doubt, and the adatom is only metastable on the surface.", "PBEsol": -7.402, "r²SCAN+rVV10": -6.34, "RPBE": -5.713}, {"member": "Ge", "note": "Its own record lists a doubt.", "PBEsol": -7.342, "r²SCAN+rVV10": -6.271, "RPBE": -5.646}, {"member": "Ag", "note": "Its own record lists a doubt, and the adatom is only metastable on the surface.", "PBEsol": -7.424, "r²SCAN+rVV10": -6.378, "RPBE": -5.732}, {"member": "In", "note": "Its own record lists a doubt, and the adatom is only metastable on the surface.", "PBEsol": -7.403, "r²SCAN+rVV10": -6.343, "RPBE": -5.705}, {"member": "Sn", "note": "Its own record lists a doubt, and the adatom is only metastable on the surface.", "PBEsol": -7.368, "r²SCAN+rVV10": -6.312, "RPBE": -5.668}, {"member": "Sb", "note": "Its own record lists a doubt, and the adatom is only metastable on the surface.", "PBEsol": -7.345, "r²SCAN+rVV10": -6.296, "RPBE": -5.646}, {"member": "Ta", "note": "Its own record lists a doubt.", "PBEsol": -7.454, "r²SCAN+rVV10": -6.417, "RPBE": -5.755}, {"member": "W", "note": "Its own record lists a doubt.", "PBEsol": -7.557, "r²SCAN+rVV10": -6.511, "RPBE": -5.91}, {"member": "Bi", "note": "Its own record lists a doubt, and the adatom is only metastable on the surface.", "PBEsol": -7.349, "r²SCAN+rVV10": -6.308, "RPBE": -5.652}], "agreement": {"margin": 0.02, "all methods": {"on_each_member's_sign": {"agree": 18, "disagree": 0}, "on_each_pair's_order": {"agree": 109, "disagree": 0, "too_close_to_tell": 44}}, "r²SCAN+rVV10 against PBEsol": {"on_each_member's_sign": {"agree": 18, "disagree": 0}, "on_each_pair's_order": {"agree": 111, "disagree": 0, "too_close_to_tell": 42}, "mean_difference": 1.05, "mean_absolute_difference_as_percent_of_the_mean_size": 14.2, "mean_absolute_difference_in_changes_between_members_as_percent_of_their_mean_size": 22.9}, "RPBE against PBEsol": {"on_each_member's_sign": {"agree": 18, "disagree": 0}, "on_each_pair's_order": {"agree": 115, "disagree": 0, "too_close_to_tell": 38}, "mean_difference": 1.69, "mean_absolute_difference_as_percent_of_the_mean_size": 22.8, "mean_absolute_difference_in_changes_between_members_as_percent_of_their_mean_size": 19.0}}}]}